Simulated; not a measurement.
{"formula": "RbAgCeF6", "space_group": "P312", "property": "effective masses", "method": {"name": "r²SCAN without spin–orbit coupling or phonons, as the bare bands' conductivity masses, averaged over each edge's carriers at 300 K", "program": "The DFT code and BoltzTraP2 26.3.1"}, "notes": ["A carrier's mass is the harmonic mean over directions.", "The distance to the next band is the least at one k-point, among the states within 0.1 eV of the edge.", "Values are capped at 50 mₑ. A heavier mass is only rough, and the interpolation's noise can make it far too light.", "Coordinates of k are in the reciprocal axes of the conventional cell.", "The remaining notes are on the crystal's structure and ground state.", "r²SCAN puts Cu's and Ag's filled d levels too high, so such a compound's gap is typically 1 to 2 eV too narrow, and can close."], "caution": "Some of these results are doubtful; see the notes after them.", "structure": {"cell": {"a": 6.191, "c": 5.795}, "sites": [["Rb", "1a", 0, 0, 0], ["Ag", "1d", "1/3", "2/3", 0.5], ["Ce", "1f", "2/3", "1/3", 0.5], ["F", "6l", 0.3818, 0.0345, 0.7077]], "relaxed_in": "r²SCAN", "starting_structure": "a calculated one from the Alexandria database"}, "values": {"electron_mass_mₑ": "over 50", "electron_masses_by_direction_mₑ": {"in the ab plane": "over 50", "along c": "over 50"}, "electron_density_of_states_mass_mₑ": 49, "effective_density_of_conduction_states_at_300_K_per_cm3": 8.6e+21, "conduction_bottom_at": "A", "distance_to_the_next_conduction_band_eV": 0.24, "hole_mass_mₑ": "over 50", "hole_masses_by_direction_mₑ": {"in the ab plane": "over 50", "along c": "over 50"}, "hole_density_of_states_mass_mₑ": 45, "effective_density_of_valence_states_at_300_K_per_cm3": 7.6e+21, "valence_top_at": "M", "distance_to_the_next_valence_band_eV": 0.0}, "ground_state": {"method": "r²SCAN", "program": "dft", "energy_above_hull_meV_per_atom": 83, "magnetic_order": "none"}, "notes_on_the_results": {"notes": ["The conduction band comes within 0.02 eV of its bottom at a point near k = (0.33, 0.33, 0.17) too.", "Electrons, whose edge lies at A: 7800 mₑ in the ab plane and 3200 along c, with a harmonic mean of 5200. Their band comes within 0.02 eV of that edge at a point near k = (0.33, 0.33, 0.17), where the gap counts as direct. Their density-of-states mass, with all bands and valleys, is 49.0 mₑ. At the edge's own wavevector, the next band lies 0.27 eV higher. Among the states within 0.1 eV of the edge, that vertical distance falls to about 0.24 eV.", "The valence band comes within 0.02 eV of its top at a point near k = (0.33, 0.33, 0.17) too.", "Holes, whose edge lies at M: 200 mₑ in the ab plane and 180 along c, with a harmonic mean of 190. Their band comes within 0.02 eV of that edge at a point near k = (0.33, 0.33, 0.17), where the gap counts as direct. Their density-of-states mass, with all bands and valleys, is 45.1 mₑ. At the edge's own wavevector, the next band lies 0.04 eV lower. Among the states within 0.1 eV of the edge, that vertical distance falls to zero.", "HSE06 puts the conduction bottom at M, so the electrons' masses may differ from these.", "The gap of these bands, 1.17 eV, is well under HSE06's with spin–orbit coupling, 2.86, so their edges may be other states than the real ones, or have other shapes.", "The conduction band may be cerium's 4f, which r²SCAN misplaces.", "The remaining notes are on the crystal's structure and ground state.", "The crystal's relaxation began in space group C2 with 9 atoms in the primitive cell, and ended within 0.03 Å of the higher symmetry of space group P312."], "on_the_method": {"known_error": "We have no test on bands as narrow as its electrons' and holes', whose masses depend strongly on the functional, and whose real carriers often hop as small polarons."}}, "run_times": {"this_property": ["r²SCAN single point with band energies, 3 runs (9 atoms, 60 k-points): from 17 s (bands at 1 k-point) to 43 s (bands at 84 k-points) on 4 vCPUs (Intel Xeon), summing to 79 s.", "r²SCAN single point with band energies, 2 runs (9 atoms, 60 k-points, bands at 320 k-points): 27 to 32 s each on 16 vCPUs (Intel Xeon).", "BoltzTraP2, band interpolation and Boltzmann transport (9 atoms, 6 bands, 84 irreducible k-points): 4 s on 4 vCPUs (AMD EPYC).", "Together these used 21 vCPU-minutes."]}}